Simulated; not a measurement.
{"material": "amorphous SiO₂/largely crystalline HfO₂ with an oxide layer of 75% Ba and 25% Ga", "family": "dipole layers between amorphous silica and largely crystalline hafnia", "design": {"dopant": "Ba", "codopant": "Ga", "share": 25}, "added_cations_1e14_per_cm2": {"Ba": 5.44, "Ga": 1.81}, "method": "Learned potentials made this structure. NEP89 quenched the two films, and PET-MAD relaxed them, and then, with every mass set to 25 u, melted the middle of the stack at 5000 K, held it at 3200 K for 4.5 ps, cooled it to 1400 K in 9 ps and then to 100 K, and relaxed it. r²SCAN at 500 eV (PAW, Γ point, dipole correction) then relaxed it for up to 12 steps, towards 0.12 eV/Å. Atoms tagged 0 stayed where the potentials put them, and those tagged 2 moved as one body. The undoped stacks' and crystalline oxides' values were calculated beforehand in the DFT code, with the same PAW files. A threshold shift is the vacuum step of a blank, which is the same stack with a layer of HfO₂, less this stack's.", "check_against_measurements": "This method missed its check: for six elements, differences between mean shifts were 0.32 V off, where 0.25 was allowed and predicting no change gives 0.44. That supports a large change's direction, and not its size. The other quantities are unchecked. No measured shift was compared for Ba. No measured shift was compared for Ga.", "limits": "There is no silicon channel, gate metal or fixed charge, and the layer was put at the interface by hand. The potentials have no explicit long-range electrostatics. PET-MAD's energies favour large dipoles more than r²SCAN's do, so it probably exaggerates differences between layers. The slab's free faces can set its gap. The melt's height is fixed by an assumed volume for each oxide, which the added thickness mostly repeats.", "note": "This is one small glass. Its step scatters from glass to glass by 0.6 to 1.2 V, depending on the layer, so only the mean of many is a prediction. A state's shares are as the DFT code divides it among the atoms, and another division would give other shares.", "zero_of_the_shifts": "The blank only adds HfO₂ to HfO₂, which should shift nothing, yet its vacuum step lies 0.26 ± 0.05 V from that of the stack with no layer, for an unknown cause. So the zero of these shifts is unsure by about that much, and those from the blank were mostly more negative than the measured ones.", "threshold_shift_of_all_cells_V": {"mean": -0.986, "standard_error": 0.088, "cells": 128, "mean_from_the_stack_with_no_layer": -0.721}, "r2SCAN": {"vacuum_step_hafnia_less_silica_eV": -0.675, "slab_gap_eV": 3.513, "highest_filled_state_shares": {"O": 0.93, "Si": 0.03, "Hf": 0.0, "Ba": 0.04, "Ga": 0.0}, "lowest_empty_state_shares": {"O": 0.64, "Si": 0.05, "Hf": 0.13, "Ba": 0.1, "Ga": 0.08}, "threshold_shift_V": -0.293, "largest_force_left_eV_per_angstrom": 0.094, "dopants": {"Ba": {"effective_coordination_number": 5.08, "oxygen_bond_angstrom": 2.684, "share_of_its_oxygens_on_Si": 0.74, "share_of_its_oxygens_on_Hf": 0.32}, "Ga": {"effective_coordination_number": 3.83, "oxygen_bond_angstrom": 1.844, "share_of_its_oxygens_on_Si": 0.62, "share_of_its_oxygens_on_Hf": 0.38}}, "Si_O_Si_bridges": 41, "oxygens_on_one_Si": 14, "O_O_bonds": 0}, "structure_from_the_learned_potentials": {"cell_angstrom": [10.5, 10.5, 30.0], "elements": "O O O Si O O Si O O Si Si Si O O Si Si O Si O Si O Si Si Si O O Si O Si O O O Si Si O O Si O O Si O O Si O O O O O O O O O O Si O Si Si O O Si O O O O O O O O Si O O O O Hf Hf O O O O O O O O Hf Hf O O Hf O O O Hf O O O O Hf Hf O O O O Hf O Hf O O O Hf O Hf Hf O O O O O Hf Hf Hf O O O Hf Hf O O Hf O Hf O O O Hf O Hf O O O O Hf O Hf O O O O Ba Ba O O Ba O Ba O O Ba Ga O Ba Ga", "tags": "01101111001111000100001000001101110101111011110100001100111001111000101021211221222121121211111111222211122221221211122112212211122222112112221111111111111111111", "positions_angstrom": [[9.99, 1.163, 5.561], [4.391, 0.581, 9.576], [5.433, 9.578, 11.062], [6.334, 0.602, 7.351], [10.337, 8.578, 9.512], [4.444, 2.811, 13.957], [7.11, 2.841, 11.505], [9.494, 0.15, 11.249], [8.33, 4.993, 8.054], [7.31, 4.896, 9.318], [8.721, 0.634, 12.612], [3.704, 7.522, 9.506], [8.215, 8.433, 11.01], [8.326, 2.216, 12.366], [10.016, 8.405, 7.942], [2.273, 7.023, 7.171], [2.165, 5.665, 6.273], [7.9, 6.88, 11.429], [5.89, 4.426, 8.637], [10.462, 2.546, 6.35], [2.137, 4.033, 8.342], [7.879, 7.685, 6.128], [5.039, 4.273, 13.521], [8.198, 4.75, 6.437], [9.816, 9.944, 7.441], [5.176, 10.099, 6.799], [4.969, 8.501, 7.021], [7.59, 0.715, 6.333], [3.408, 2.157, 15.007], [7.194, 6.269, 10.096], [8.616, 7.689, 7.565], [0.018, 6.783, 13.996], [10.194, 5.479, 14.96], [9.678, 9.074, 10.883], [2.608, 6.528, 8.696], [7.74, 3.73, 10.341], [9.007, 10.452, 6.116], [1.156, 4.949, 15.444], [3.773, 4.978, 12.715], [5.967, 0.226, 10.02], [0.19, 8.489, 12.056], [3.49, 7.952, 6.577], [3.224, 6.455, 12.229], [7.482, 10.28, 13.183], [6.38, 1.576, 10.814], [1.6, 2.219, 10.146], [8.546, 9.016, 5.364], [9.727, 0.64, 13.907], [6.987, 0.029, 8.716], [0.841, 7.789, 7.22], [8.214, 6.169, 5.594], [1.482, 3.083, 5.99], [1.598, 6.174, 11.944], [3.805, 10.062, 10.8], [6.249, 7.796, 6.283], [5.566, 3.624, 7.238], [0.816, 3.148, 9.084], [7.041, 6.726, 12.714], [10.43, 4.174, 9.872], [2.477, 4.132, 6.758], [10.492, 2.224, 7.933], [6.043, 3.739, 12.297], [4.048, 6.588, 10.789], [2.968, 8.842, 10.116], [5.682, 5.122, 14.668], [5.664, 2.043, 7.551], [4.088, 3.887, 6.61], [4.992, 8.235, 8.61], [0.199, 6.883, 12.386], [6.736, 4.058, 6.19], [9.406, 6.059, 16.303], [9.41, 3.754, 6.007], [3.612, 0.437, 22.622], [9.117, 0.462, 20.481], [2.199, 5.694, 23.107], [7.943, 7.787, 18.71], [7.761, 2.143, 21.023], [8.82, 2.195, 24.587], [8.822, 9.191, 24.588], [7.763, 3.744, 18.899], [1.084, 0.444, 22.822], [6.335, 3.946, 22.822], [0.762, 9.195, 24.634], [9.096, 7.856, 17.066], [10.116, 0.444, 24.214], [2.412, 5.707, 21.042], [10.194, 2.496, 20.358], [2.2, 9.194, 23.107], [7.718, 0.497, 19.01], [8.821, 5.696, 24.589], [9.956, 5.765, 19.811], [8.903, 4.113, 20.45], [2.416, 2.026, 20.974], [8.513, 8.912, 15.599], [7.709, 5.729, 21.061], [2.514, 0.429, 18.876], [3.725, 7.284, 20.495], [1.209, 2.102, 19.091], [8.864, 7.438, 22.629], [3.57, 9.192, 24.58], [8.864, 0.44, 22.631], [0.762, 2.195, 24.635], [1.284, 9.262, 19.237], [2.638, 7.735, 18.915], [3.651, 4.077, 20.511], [6.336, 0.446, 22.821], [3.611, 3.941, 22.624], [1.083, 3.944, 22.819], [4.864, 7.444, 24.209], [4.731, 5.657, 19.949], [7.452, 9.195, 23.115], [2.198, 2.195, 23.106], [10.496, 0.382, 19.013], [6.01, 2.194, 24.635], [5.21, 0.48, 18.938], [7.721, 9.221, 20.932], [4.928, 2.43, 20.54], [4.863, 0.443, 24.207], [10.116, 3.944, 24.213], [5.456, 0.682, 16.787], [1.848, 2.065, 14.426], [1.085, 7.443, 22.821], [6.337, 7.446, 22.824], [6.501, 2.216, 19.335], [4.864, 3.944, 24.208], [6.01, 5.694, 24.636], [0.359, 8.353, 17.611], [6.49, 9.314, 19.149], [3.974, 0.662, 15.405], [7.45, 2.195, 23.114], [3.569, 2.192, 24.577], [3.571, 5.695, 24.579], [0.764, 5.693, 24.634], [10.116, 7.443, 24.213], [7.108, 1.135, 15.773], [8.9, 7.343, 20.534], [3.613, 7.44, 22.622], [4.983, 8.914, 20.371], [2.464, 9.323, 20.987], [8.861, 3.942, 22.631], [7.451, 5.695, 23.116], [6.01, 9.196, 24.635], [3.773, 0.483, 20.484], [10.242, 8.889, 20.501], [9.378, 4.295, 14.317], [5.76, 2.514, 17.503], [9.434, 6.223, 11.632], [3.821, 3.108, 10.361], [1.42, 5.718, 18.005], [6.017, 9.284, 17.167], [0.367, 2.817, 17.392], [0.273, 3.41, 12.168], [3.406, 7.681, 13.211], [7.467, 3.888, 16.152], [3.145, 3.05, 16.32], [3.112, 0.29, 11.997], [1.761, 9.884, 13.844], [1.322, 3.172, 15.925], [2.478, 3.699, 19.002], [5.811, 8.039, 14.196], [8.219, 0.033, 14.931]]}, "structure_after_r2SCAN": {"cell_angstrom": [10.5, 10.5, 30.0], "elements": "O O O Si O O Si O O Si Si Si O O Si Si O Si O Si O Si Si Si O O Si O Si O O O Si Si O O Si O O Si O O Si O O O O O O O O O O Si O Si Si O O Si O O O O O O O O Si O O O O Hf Hf O O O O O O O O Hf Hf O O Hf O O O Hf O O O O Hf Hf O O O O Hf O Hf O O O Hf O Hf Hf O O O O O Hf Hf Hf O O O Hf Hf O O Hf O Hf O O O Hf O Hf O O O O Hf O Hf O O O O Ba Ba O O Ba O Ba O O Ba Ga O Ba Ga", "tags": "01101111001111000100001000001101110101111011110100001100111001111000101021211221222121121211111111222211122221221211122112212211122222112112221111111111111111111", "positions_angstrom": [[9.99, 1.163, 5.561], [4.424, 0.572, 9.622], [5.474, 9.53, 11.063], [6.334, 0.602, 7.351], [10.351, 8.538, 9.511], [4.573, 2.761, 13.944], [7.218, 2.787, 11.488], [9.604, 0.062, 11.286], [8.33, 4.993, 8.054], [7.31, 4.896, 9.318], [8.841, 0.592, 12.633], [3.717, 7.508, 9.514], [8.343, 8.339, 11.142], [8.468, 2.17, 12.315], [10.016, 8.405, 7.942], [2.273, 7.023, 7.171], [2.165, 5.665, 6.273], [8.018, 6.787, 11.539], [5.89, 4.426, 8.637], [10.462, 2.546, 6.35], [2.137, 4.033, 8.342], [7.879, 7.685, 6.128], [5.218, 4.22, 13.566], [8.198, 4.75, 6.437], [9.816, 9.944, 7.441], [5.176, 10.099, 6.799], [4.969, 8.501, 7.021], [7.59, 0.715, 6.333], [3.612, 2.112, 15.067], [7.292, 6.212, 10.19], [8.616, 7.689, 7.565], [0.244, 6.791, 14.096], [10.46, 5.505, 15.11], [9.792, 8.986, 10.939], [2.608, 6.528, 8.696], [7.735, 3.649, 10.255], [9.007, 10.452, 6.116], [1.42, 5.01, 15.634], [3.976, 4.96, 12.746], [5.999, 0.197, 10.043], [0.359, 8.406, 12.063], [3.49, 7.952, 6.577], [3.369, 6.41, 12.265], [7.604, 10.259, 13.241], [6.446, 1.504, 10.88], [1.677, 2.181, 10.121], [8.546, 9.016, 5.364], [9.862, 0.633, 13.918], [6.987, 0.029, 8.716], [0.841, 7.789, 7.22], [8.214, 6.169, 5.594], [1.482, 3.083, 5.99], [1.738, 6.078, 12.035], [3.85, 10.031, 10.838], [6.249, 7.796, 6.283], [5.566, 3.624, 7.238], [0.846, 3.118, 9.1], [7.123, 6.649, 12.802], [10.465, 4.105, 9.948], [2.477, 4.132, 6.758], [10.492, 2.224, 7.933], [6.223, 3.702, 12.344], [4.094, 6.554, 10.774], [2.996, 8.821, 10.155], [5.854, 5.029, 14.748], [5.664, 2.043, 7.551], [4.088, 3.887, 6.61], [4.992, 8.235, 8.61], [0.349, 6.818, 12.474], [6.736, 4.058, 6.19], [9.644, 6.12, 16.427], [9.41, 3.754, 6.007], [3.775, 0.559, 22.812], [9.253, 0.597, 20.677], [2.363, 5.816, 23.297], [8.121, 7.905, 18.88], [7.906, 2.259, 21.195], [8.984, 2.317, 24.777], [8.986, 9.313, 24.778], [7.916, 3.856, 19.059], [1.248, 0.566, 23.012], [6.499, 4.067, 23.012], [0.926, 9.317, 24.824], [9.229, 7.903, 17.206], [10.28, 0.565, 24.404], [2.558, 5.824, 21.223], [10.349, 2.655, 20.517], [2.364, 9.316, 23.298], [7.886, 0.607, 19.182], [8.985, 5.817, 24.78], [10.091, 5.877, 19.98], [9.031, 4.238, 20.63], [2.576, 2.146, 21.151], [8.694, 8.898, 15.665], [7.86, 5.854, 21.25], [2.671, 0.535, 19.056], [3.86, 7.404, 20.68], [1.377, 2.211, 19.281], [9.027, 7.56, 22.82], [3.734, 9.313, 24.77], [9.028, 0.561, 22.821], [0.925, 2.317, 24.825], [1.424, 9.368, 19.43], [2.774, 7.85, 19.086], [3.804, 4.202, 20.693], [6.5, 0.568, 23.012], [3.774, 4.063, 22.814], [1.246, 4.066, 23.009], [5.027, 7.566, 24.399], [4.87, 5.786, 20.125], [7.615, 9.317, 23.305], [2.362, 2.317, 23.297], [10.656, 0.502, 19.253], [6.173, 2.316, 24.826], [5.375, 0.57, 19.099], [7.878, 9.348, 21.112], [5.08, 2.556, 20.663], [5.027, 0.565, 24.398], [10.28, 4.065, 24.403], [5.651, 0.724, 16.906], [2.026, 2.042, 14.574], [1.249, 7.565, 23.011], [6.5, 7.567, 23.014], [6.67, 2.317, 19.476], [5.027, 4.065, 24.398], [6.174, 5.815, 24.826], [0.445, 8.466, 17.795], [6.66, 9.421, 19.33], [4.197, 0.626, 15.471], [7.614, 2.317, 23.304], [3.732, 2.314, 24.768], [3.734, 5.817, 24.769], [0.927, 5.815, 24.824], [10.279, 7.565, 24.403], [7.292, 1.125, 15.845], [9.051, 7.458, 20.718], [3.776, 7.561, 22.813], [5.144, 9.005, 20.536], [2.621, 9.44, 21.165], [9.024, 4.064, 22.821], [7.614, 5.816, 23.306], [6.174, 9.318, 24.825], [3.932, 0.601, 20.651], [10.414, 8.967, 20.697], [9.672, 4.3, 14.462], [6.007, 2.542, 17.608], [9.553, 6.138, 11.784], [3.878, 3.08, 10.422], [1.565, 5.828, 18.21], [6.217, 9.349, 17.334], [0.625, 2.846, 17.519], [0.402, 3.34, 12.256], [3.563, 7.65, 13.23], [7.705, 3.867, 16.248], [3.448, 3.02, 16.388], [3.175, 0.259, 12.046], [1.892, 9.85, 13.939], [1.622, 3.222, 16.085], [2.653, 3.813, 19.162], [5.94, 7.974, 14.32], [8.37, 0.01, 14.976]]}, "run_times": ["melt and quench of 2 cells with the learned potential PET-MAD, 64 runs (161 atoms): 2,061 to 5,702 s each on 4 vCPUs (AMD EPYC, Intel Xeon).", "r²SCAN relaxation, 128 runs (161 atoms): 118 to 1,322 s each on 16 vCPUs (AMD EPYC, Intel Xeon).", "HSE06 single point, 4 runs (161 atoms): 533 to 965 s each on 16 vCPUs (AMD EPYC, Intel Xeon)."]}